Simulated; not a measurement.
{"formula": "Sr2Ir3PdSb4", "space_group": "P-4m2", "property": "plasma frequency and Fermi velocity", "method": {"name": "r²SCAN", "program": "The DFT code and BoltzTraP2 26.3.1", "known_error": "In our tests on 28 metals, its plasma frequencies missed the measured ones by 13% in the median and were mostly too high, most of all in the magnets Fe and FeSn, at 1.7 and 2.6 times the measured."}, "notes": ["BoltzTraP2 interpolated the bands from 594 irreducible k-points. The sums over the Fermi surface are at 300 K, without spin–orbit coupling. The plasma frequency is Drude's, unscreened. All electrons are taken to have one mean free path λ, which isn't calculated. Correlations that make electrons heavier are left out."], "structure": {"cell": {"a": 4.655, "c": 10.369}, "sites": [["Sr", "2g", 0, 0.5, 0.2489], ["Ir", "1a", 0, 0, 0], ["Ir", "2g", 0, 0.5, 0.6196], ["Pd", "1b", 0.5, 0.5, 0], ["Sb", "1c", 0.5, 0.5, 0.5], ["Sb", "1d", 0, 0, 0.5], ["Sb", "2g", 0, 0.5, 0.8714]], "relaxed_in": "r²SCAN", "starting_structure": "a calculated one from the Alexandria database"}, "values": {"plasma_frequency_eV": 3.83, "rms_fermi_velocity_1e5_m_per_s": 4.93, "resistivity_times_mean_free_path_1e-16_ohm_m2": 18.1, "lowest_plasma_frequency_eV": 2.5, "highest_plasma_frequency_eV": 4.34, "resistivity_times_mean_free_path_along_best_axis_1e-16_ohm_m2": 13.7, "resistivity_times_mean_free_path_along_worst_axis_1e-16_ohm_m2": 49.0}, "ground_state": {"method": "r²SCAN", "program": "dft", "energy_above_hull_meV_per_atom": 17, "magnetic_order": "none"}, "notes_on_the_results": {"notes": ["The plasma frequency is 4.34 eV in the ab plane and 2.50 along c, with a root mean square of 3.83. On their own k-mesh, these sums have 0.52 states per eV and atom at the Fermi level.", "The resistivity times λ is 13.7 × 10⁻¹⁶ Ω m² in the ab plane and 49.0 along c, with a harmonic mean of 18.1."]}, "run_times": {"this_property": ["r²SCAN single point with band energies (10 atoms, 196 k-points, bands at 40 k-points): 31 s on 4 vCPUs (AMD EPYC).", "r²SCAN single point with band energies, 6 runs (10 atoms, 196 k-points): from 16 s (bands at 105 k-points) to 45 s (bands at 320 k-points) on 16 vCPUs (AMD EPYC), summing to 3.3 min.", "BoltzTraP2, band interpolation and Boltzmann transport, 4 runs (10 atoms, 7 bands): from 2 s (40 irreducible k-points) to 6 s (228 irreducible k-points) on 4 vCPUs (AMD EPYC), summing to 17 s.", "Together these used 55 vCPU-minutes."]}}